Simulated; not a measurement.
{"material": "Y on AlSb(110)", "family": "semiconductors under one contact", "design": {"semiconductor": "AlSb", "face": "(110)", "contact": "Y"}, "name": "Y on AlSb(110)", "semiconductor": "AlSb", "semiconductor_face": "(110)", "contact": "Y", "contact_structure": "hcp", "contact_space_group": "P6_3/mmc", "spin": "none, so any magnetic order is left out", "terminating_element": null, "segregated_element": null, "method": "Periodic cells of alternating semiconductor and contact, each with two interfaces and its own orientation of the contact, which takes the strain. The learned potential PET-MAD chose each cell's endings and arrangement. Our DFT code then relaxed all but the semiconductor's middle in r²SCAN (PAW, 480 eV). A barrier joins r²SCAN's Fermi level to the bulk's HSE06 band edges through the electrostatic potential in that middle, with spin–orbit coupling in the valence edge. It and the interface energy are means of the cell's two interfaces. The interface energy is against the bulk semiconductor and the strained contact, whose strain energy is the learned potential's, at the chemical potentials given, which are in the middle of any range that is left free, and against the pure element for any added atoms. That with no reservoir has each cell at the potentials that favour it least, of those that the two crystals allow. A relaxation has settled once its forces are under 0.12 eV/Å and the next step promises under 0.03 eV, or once they are under 0.35 eV/Å and two steps have gained under 0.03 eV.", "check_against_measurements": {"summary": "The calculated electron barriers were compared with 84 published values, for cleanly laid metals and a few silicides on 16 semiconductors, and their difference between two semiconductors under one contact was 0.42 eV off (root mean square), or 0.38 eV without two partly finished cases. Diamond, SiC, GaN and ZnO were then set aside, as their barriers had been 0.6 to 1.2 eV off in separate checks of changing the contact, and on the other eleven it was 0.30 eV off, against 0.58 eV for predicting none, with barriers that were 0.16 eV too low on average, and nearly 0.4 eV on ZnS, ZnTe and CdTe. The difference between two contacts on one III–V crystal was worse than predicting none, and so was that between two nitrides or other such compounds on Si or Ge. On Ge, counting a later comparison, six of the seven contacts that were calculated under 0.35 eV measure 0.49 to 0.60. The ordered alloys, InAs, GaSb, AlSb, AlP, BP, BAs, BeTe, CdSe, the polar faces of CdS, compound contacts on any of these but Si and Ge, hole barriers, interface energies and the effect of changing the face are unchecked.", "properties": {"electron barrier": {"bar": "missed, with an error in a change of 0.42 eV, against a bar of 0.40 and 1.50 for predicting no change, once two partly finished cases are counted", "least_change_taken_as_resolved": "0.45 eV"}}, "failed": {"a barrier's change between two contacts on one III–V crystal": "an error in a change of 0.22 eV, against a bar of 0.40 and 0.17 for predicting no change", "a barrier's change between two nitrides or other such compounds on Si or Ge": "an error in a change of 0.36 eV, against a bar of 0.40 and 0.26 for predicting no change"}}, "notes": ["every interface is clean and at 0 K; the search lets the outer 3 to 4 Å of each crystal mix, which for a reactive metal can take up most or all of the contact, as that may be only 11 Å thick", "the search is short and can miss the lowest arrangement, and the barriers have no image lowering or band bending", "the k-mesh is shifted to leave out the zone's centre, so states at a band's very edge aren't sampled; a negative barrier means that the Fermi level lies in the band, and its size is rough", "VASP supplied the band edges' small steps from the k-mesh to the true extrema, and the spin–orbit shift"], "caution": "Some of these results are doubtful; see the notes after them.", "electron_barrier_eV": 0.7, "hole_barrier_eV": 0.87, "hse06_band_gap_eV": 1.57, "interface_energy_J_per_m2": -1.78, "interface_energy_with_no_reservoir_J_per_m2": -1.68, "values_are": "means over the cells", "cells_without_a_result": 0, "barrier_standard_error_eV": 0.1, "barrier_standard_error_is": "from the 0.14 eV by which such a contact's cells usually scatter", "chemical_potentials_against_the_elements_eV": {"Al": -0.27, "Sb": -0.27, "Y": 0.0}, "cells": [{"contact_face": "(0001)", "contact_strains_percent": [-3.1, -5.1], "area_angstrom2": 108.0, "formula": "Al49Sb53Y60", "electron_barrier_eV": 0.71, "hole_barrier_eV": 0.86, "interface_energy_J_per_m2": -1.77, "rough_electron_barriers_at_the_semiconductors_upper_and_lower_faces_from_the_field_in_its_middle_eV": [0.56, 0.87], "depth_of_the_deepest_atom_whose_bonding_differs_from_the_bulks_angstrom": 4.4, "k_mesh": [4, 2, 1], "largest_force_eV_per_angstrom": 0.066, "relaxation_settled": true, "thickest_mixed_layer_angstrom": 5.2, "contact_atoms": 60, "contact_atoms_over_3.6_angstrom_from_the_semiconductors": 20, "structure_from_the_learned_potential": {"lattice_angstrom": [[0.0, 6.18, 0.0], [-17.48, 0.0, 0.0], [7.654, -0.45, 44.127]], "species": ["Y", "Y", "Y", "Y", "Y", "Y", "Y", "Y", "Y", "Y", "Sb", "Al", "Sb", "Sb", "Sb", "Y", "Y", "Y", "Y", "Y", "Y", "Y", "Y", "Y", "Sb", "Y", "Al", "Al", "Al", "Al", "Sb", "Sb", "Sb", "Al", "Al", "Sb", "Sb", "Al", "Sb", "Sb", "Al", "Al", "Al", "Sb", "Sb", "Al", "Al", "Sb", "Sb", "Al", "Al", "Al", "Al", "Al", "Sb", "Sb", "Sb", "Sb", "Al", "Al", "Al", "Al", "Sb", "Sb", "Sb", "Sb", "Al", "Al", "Al", "Al", "Sb", "Sb", "Sb", "Sb", "Al", "Al", "Al", "Al", "Sb", "Sb", "Sb", "Sb", "Al", "Al", "Al", "Al", "Sb", "Sb", "Sb", "Sb", "Al", "Al", "Al", "Al", "Sb", "Sb", "Sb", "Sb", "Al", "Sb", "Al", "Sb", "Al", "Al", "Sb", "Sb", "Al", "Al", "Sb", "Y", "Sb", "Sb", "Sb", "Al", "Y", "Y", "Sb", "Sb", "Y", "Y", "Al", "Y", "Al", "Y", "Y", "Y", "Sb", "Sb", "Y", "Sb", "Al", "Al", "Y", "Y", "Y", "Y", "Y", "Y", "Y", "Y", "Y", "Y", "Y", "Y", "Y", "Y", "Y", "Y", "Y", "Y", "Y", "Y", "Y", "Y", "Y", "Y", "Y", "Y", "Y", "Y", "Y", "Y"], "cartesian_positions_angstrom": [[-4.447, 1.917, -18.266], [-11.178, 1.974, -18.58], [-14.72, 1.78, -18.215], [-6.371, 4.789, -18.228], [-0.952, 1.938, -18.004], [-7.816, 1.692, -18.12], [-9.76, 5.018, -18.18], [-16.59, 4.95, -17.88], [-13.105, 5.014, -17.923], [-2.856, 5.038, -17.396], [-5.579, 0.28, -15.821], [-9.21, 3.05, -15.886], [-14.607, 3.36, -15.665], [-0.704, 0.276, -15.432], [-11.372, 4.744, -15.161], [-3.191, 2.15, -15.034], [-11.954, 1.591, -15.32], [-15.177, 0.224, -14.744], [-6.459, 3.293, -14.779], [-17.37, 3.423, -14.61], [-8.587, 0.205, -14.767], [-4.507, 5.749, -12.992], [-9.695, 3.502, -12.906], [-13.458, 3.448, -12.755], [-2.051, 3.711, -12.64], [-1.09, 0.505, -12.339], [-4.738, 2.688, -12.348], [-16.099, 4.94, -12.217], [-7.263, 4.97, -12.305], [-13.67, 0.215, -12.142], [-7.27, 1.534, -12.155], [-15.931, 1.891, -11.993], [-11.163, 1.101, -12.096], [-3.52, 1.071, -10.66], [-10.966, 2.96, -9.994], [-4.432, 4.674, -9.884], [-8.688, 4.503, -9.951], [-2.128, 3.175, -9.873], [-13.126, 4.684, -9.874], [-0.03, 4.87, -9.782], [-6.544, 2.885, -9.837], [-15.38, 3.221, -9.678], [-8.761, 6.111, -7.724], [-10.906, 1.547, -7.711], [-2.174, 1.596, -7.636], [-4.347, 6.19, -7.615], [-13.074, 6.182, -7.636], [-15.257, 1.542, -7.627], [-6.567, 1.457, -7.618], [0.008, 0.096, -7.547], [-10.925, 3.09, -5.463], [-6.555, 3.09, -5.463], [-2.185, 3.09, -5.463], [-15.295, 3.09, -5.463], [-13.11, 4.635, -5.463], [-8.74, 4.635, -5.463], [-4.37, 4.635, -5.463], [0.0, 4.635, -5.463], [-8.74, 0.0, -3.278], [-4.37, 0.0, -3.278], [0.0, 0.0, -3.278], [-13.11, 0.0, -3.278], [-10.925, 1.545, -3.278], [-6.555, 1.545, -3.278], [-2.185, 1.545, -3.278], [-15.295, 1.545, -3.278], [-6.555, 3.09, -1.092], [-2.185, 3.09, -1.092], [-15.295, 3.09, -1.092], [-10.925, 3.09, -1.092], [-8.74, 4.635, -1.092], [-4.37, 4.635, -1.092], [0.0, 4.635, -1.092], [-13.11, 4.635, -1.092], [-4.37, 0.0, 1.092], [0.0, 0.0, 1.092], [-13.11, 0.0, 1.092], [-8.74, 0.0, 1.092], [-6.555, 1.545, 1.092], [-2.185, 1.545, 1.092], [-15.295, 1.545, 1.092], [-10.925, 1.545, 1.092], [-2.185, 3.09, 3.278], [-15.295, 3.09, 3.278], [-10.925, 3.09, 3.278], [-6.555, 3.09, 3.278], [-4.37, 4.635, 3.278], [0.0, 4.635, 3.278], [-13.11, 4.635, 3.278], [-8.74, 4.635, 3.278], [0.0, 0.0, 5.463], [-13.11, 0.0, 5.463], [-8.74, 0.0, 5.463], [-4.37, 0.0, 5.463], [-2.185, 1.545, 5.463], [-15.295, 1.545, 5.463], [-10.925, 1.545, 5.463], [-6.555, 1.545, 5.463], [-10.958, 3.04, 7.566], [0.026, 4.621, 7.636], [-15.221, 3.092, 7.654], [-4.414, 4.63, 7.644], [-6.608, 3.016, 7.641], [-2.179, 3.107, 7.658], [-8.72, 4.663, 7.688], [-13.105, 4.753, 7.762], [-4.27, 0.205, 9.659], [-0.076, 6.212, 9.758], [-15.399, 1.672, 9.928], [-10.724, 4.787, 9.973], [-11.137, 1.688, 9.943], [-2.155, 1.786, 9.981], [-6.622, 1.655, 10.002], [-13.46, 6.008, 10.39], [-7.054, 4.764, 10.418], [-13.277, 2.862, 11.877], [-4.392, 4.99, 11.979], [-17.259, 5.072, 12.16], [-8.965, 1.702, 12.241], [-17.43, 2.012, 12.418], [-11.869, 5.955, 12.634], [-4.494, 1.939, 12.425], [-9.319, 4.846, 12.666], [-14.725, 5.414, 13.905], [-2.182, 5.13, 14.023], [-6.608, 4.955, 14.099], [-15.186, 2.299, 14.5], [-2.181, 2.054, 14.544], [-12.038, 1.855, 14.821], [-6.677, 1.876, 14.648], [-9.356, 3.436, 14.921], [-11.878, 4.917, 15.133], [-9.146, 0.285, 16.034], [-3.891, 3.468, 16.82], [-0.126, 3.5, 16.653], [-15.79, 0.474, 17.125], [-14.089, 3.558, 17.227], [-5.549, 0.339, 17.15], [-7.375, 3.587, 17.345], [-1.951, 0.376, 17.218], [-12.316, 0.268, 17.74], [-10.723, 3.35, 17.599], [-0.205, 1.459, 19.913], [-16.026, 4.547, 20.011], [-3.794, 1.428, 19.941], [-2.011, 4.444, 19.875], [-7.345, 1.403, 20.042], [-5.494, 4.486, 20.087], [-10.717, 1.48, 20.537], [-9.042, 4.611, 20.321], [-14.239, 1.446, 20.248], [-12.541, 4.488, 20.449], [-0.337, 3.386, 22.946], [-16.026, 0.346, 23.003], [-3.779, 3.506, 22.92], [-1.96, 0.326, 22.815], [-7.251, 3.477, 23.158], [-5.484, 0.371, 22.927], [-10.808, 3.528, 23.376], [-8.967, 0.404, 23.204], [-14.288, 3.486, 23.152], [-12.499, 0.35, 23.284]]}, "structure_relaxed_in_r2scan": {"lattice_angstrom": [[0.0, 6.18, 0.0], [-17.48, 0.0, 0.0], [7.656, -0.407, 44.115]], "species": ["Y", "Y", "Y", "Y", "Y", "Y", "Y", "Y", "Y", "Y", "Sb", "Al", "Sb", "Sb", "Sb", "Y", "Y", "Y", "Y", "Y", "Y", "Y", "Y", "Y", "Sb", "Y", "Al", "Al", "Al", "Al", "Sb", "Sb", "Sb", "Al", "Al", "Sb", "Sb", "Al", "Sb", "Sb", "Al", "Al", "Al", "Sb", "Sb", "Al", "Al", "Sb", "Sb", "Al", "Al", "Al", "Al", "Al", "Sb", "Sb", "Sb", "Sb", "Al", "Al", "Al", "Al", "Sb", "Sb", "Sb", "Sb", "Al", "Al", "Al", "Al", "Sb", "Sb", "Sb", "Sb", "Al", "Al", "Al", "Al", "Sb", "Sb", "Sb", "Sb", "Al", "Al", "Al", "Al", "Sb", "Sb", "Sb", "Sb", "Al", "Al", "Al", "Al", "Sb", "Sb", "Sb", "Sb", "Al", "Sb", "Al", "Sb", "Al", "Al", "Sb", "Sb", "Al", "Al", "Sb", "Y", "Sb", "Sb", "Sb", "Al", "Y", "Y", "Sb", "Sb", "Y", "Y", "Al", "Y", "Al", "Y", "Y", "Y", "Sb", "Sb", "Y", "Sb", "Al", "Al", "Y", "Y", "Y", "Y", "Y", "Y", "Y", "Y", "Y", "Y", "Y", "Y", "Y", "Y", "Y", "Y", "Y", "Y", "Y", "Y", "Y", "Y", "Y", "Y", "Y", "Y", "Y", "Y", "Y", "Y"], "cartesian_positions_angstrom": [[-4.49, 1.878, -18.291], [-11.178, 1.934, -18.72], [-14.742, 1.75, -18.229], [-6.433, 4.722, -18.305], [-0.995, 1.933, -18.03], [-7.822, 1.646, -18.075], [-9.834, 5.028, -18.096], [-16.592, 4.959, -17.85], [-13.114, 4.946, -17.909], [-2.885, 4.983, -17.337], [-5.648, 0.212, -15.869], [-9.369, 2.958, -15.935], [-14.704, 3.35, -15.703], [-0.686, 0.294, -15.446], [-11.463, 4.758, -15.078], [-3.223, 2.061, -15.128], [-12.052, 1.591, -15.531], [-15.158, 0.196, -14.668], [-6.562, 3.2, -14.935], [-17.443, 3.449, -14.58], [-8.655, 0.136, -14.835], [-4.625, 5.716, -13.042], [-9.76, 3.442, -12.929], [-13.504, 3.401, -12.818], [-2.227, 3.734, -12.762], [-1.188, 0.477, -12.341], [-4.891, 2.66, -12.534], [-16.13, 4.921, -12.159], [-7.211, 4.721, -12.296], [-13.71, 0.13, -12.007], [-7.384, 1.416, -12.249], [-16.004, 1.847, -11.987], [-11.291, 1.132, -12.073], [-3.734, 1.197, -10.688], [-10.903, 2.91, -9.938], [-4.365, 4.821, -9.782], [-8.586, 4.378, -9.926], [-2.194, 3.165, -9.909], [-13.054, 4.59, -9.848], [-0.067, 4.818, -9.768], [-6.264, 2.828, -9.998], [-15.378, 3.228, -9.72], [-8.678, 6.091, -7.763], [-10.868, 1.49, -7.677], [-2.129, 1.65, -7.605], [-4.306, 6.276, -7.559], [-13.072, 6.17, -7.655], [-15.248, 1.554, -7.644], [-6.534, 1.52, -7.647], [0.016, 0.1, -7.552], [-10.925, 3.09, -5.463], [-6.555, 3.09, -5.463], [-2.185, 3.09, -5.463], [-15.295, 3.09, -5.463], [-13.11, 4.635, -5.463], [-8.74, 4.635, -5.463], [-4.37, 4.635, -5.463], [0.0, 4.635, -5.463], [-8.74, 0.0, -3.278], [-4.37, 0.0, -3.278], [0.0, 0.0, -3.278], [-13.11, 0.0, -3.278], [-10.925, 1.545, -3.278], [-6.555, 1.545, -3.278], [-2.185, 1.545, -3.278], [-15.295, 1.545, -3.278], [-6.555, 3.09, -1.092], [-2.185, 3.09, -1.092], [-15.295, 3.09, -1.092], [-10.925, 3.09, -1.092], [-8.74, 4.635, -1.092], [-4.37, 4.635, -1.092], [0.0, 4.635, -1.092], [-13.11, 4.635, -1.092], [-4.37, 0.0, 1.092], [0.0, 0.0, 1.092], [-13.11, 0.0, 1.092], [-8.74, 0.0, 1.092], [-6.555, 1.545, 1.092], [-2.185, 1.545, 1.092], [-15.295, 1.545, 1.092], [-10.925, 1.545, 1.092], [-2.185, 3.09, 3.278], [-15.295, 3.09, 3.278], [-10.925, 3.09, 3.278], [-6.555, 3.09, 3.278], [-4.37, 4.635, 3.278], [0.0, 4.635, 3.278], [-13.11, 4.635, 3.278], [-8.74, 4.635, 3.278], [0.0, 0.0, 5.463], [-13.11, 0.0, 5.463], [-8.74, 0.0, 5.463], [-4.37, 0.0, 5.463], [-2.185, 1.545, 5.463], [-15.295, 1.545, 5.463], [-10.925, 1.545, 5.463], [-6.555, 1.545, 5.463], [-10.964, 3.044, 7.586], [0.035, 4.613, 7.627], [-15.203, 3.094, 7.66], [-4.413, 4.639, 7.642], [-6.599, 3.031, 7.643], [-2.178, 3.103, 7.673], [-8.733, 4.659, 7.677], [-13.094, 4.749, 7.74], [-4.285, 0.191, 9.673], [-0.05, 6.188, 9.761], [-15.348, 1.625, 9.9], [-10.704, 4.807, 10.034], [-11.079, 1.711, 9.977], [-2.14, 1.736, 9.958], [-6.612, 1.696, 9.994], [-13.455, 5.939, 10.442], [-7.022, 4.804, 10.399], [-13.318, 2.836, 11.916], [-4.365, 5.02, 12.012], [-17.21, 5.087, 12.16], [-8.854, 1.779, 12.246], [-17.398, 2.026, 12.352], [-11.825, 5.903, 12.715], [-4.45, 1.969, 12.393], [-9.257, 4.928, 12.68], [-14.714, 5.396, 14.006], [-2.14, 5.168, 14.03], [-6.583, 4.997, 14.139], [-15.212, 2.282, 14.509], [-2.123, 2.083, 14.494], [-12.066, 1.863, 14.848], [-6.59, 1.92, 14.639], [-9.369, 3.501, 14.908], [-11.836, 4.921, 15.19], [-9.11, 0.352, 16.043], [-3.898, 3.407, 16.725], [-0.138, 3.43, 16.626], [-15.812, 0.41, 17.165], [-14.096, 3.536, 17.251], [-5.511, 0.32, 17.148], [-7.346, 3.677, 17.296], [-1.973, 0.298, 17.209], [-12.272, 0.296, 17.811], [-10.731, 3.316, 17.586], [-0.243, 1.498, 19.868], [-16.072, 4.563, 20.054], [-3.838, 1.46, 19.942], [-2.071, 4.482, 19.872], [-7.509, 1.385, 19.852], [-5.577, 4.464, 20.048], [-10.77, 1.523, 20.65], [-9.086, 4.637, 20.351], [-14.266, 1.441, 20.279], [-12.555, 4.458, 20.442], [-0.425, 3.316, 22.925], [-16.089, 0.355, 22.958], [-3.843, 3.59, 22.857], [-1.987, 0.254, 22.714], [-7.302, 3.478, 23.16], [-5.578, 0.409, 22.764], [-10.86, 3.605, 23.41], [-8.994, 0.426, 23.202], [-14.336, 3.476, 23.122], [-12.569, 0.338, 23.236]]}}, {"contact_face": "(10-10)", "contact_strains_percent": [2.7, -6.0], "area_angstrom2": 81.0, "formula": "Al34Sb39Y36", "electron_barrier_eV": 0.68, "hole_barrier_eV": 0.89, "interface_energy_J_per_m2": -1.79, "depth_of_the_deepest_atom_whose_bonding_differs_from_the_bulks_angstrom": 4.4, "k_mesh": [4, 4, 1], "largest_force_eV_per_angstrom": 0.076, "relaxation_settled": true, "thickest_mixed_layer_angstrom": 6.3, "contact_atoms": 36, "contact_atoms_over_3.6_angstrom_from_the_semiconductors": 8, "structure_from_the_learned_potential": {"lattice_angstrom": [[4.37, 6.18, 0.0], [-8.74, 6.18, 0.0], [-2.35, -2.036, 39.359]], "species": ["Y", "Y", "Y", "Y", "Sb", "Y", "Y", "Y", "Sb", "Al", "Y", "Sb", "Sb", "Y", "Al", "Al", "Al", "Y", "Y", "Y", "Al", "Al", "Sb", "Sb", "Sb", "Sb", "Sb", "Sb", "Al", "Al", "Al", "Al", "Al", "Al", "Sb", "Sb", "Sb", "Al", "Al", "Al", "Sb", "Sb", "Sb", "Al", "Al", "Al", "Sb", "Sb", "Sb", "Al", "Al", "Al", "Sb", "Sb", "Sb", "Al", "Al", "Al", "Sb", "Sb", "Sb", "Al", "Al", "Al", "Sb", "Sb", "Sb", "Al", "Al", "Al", "Sb", "Sb", "Sb", "Sb", "Sb", "Sb", "Al", "Al", "Y", "Y", "Y", "Y", "Sb", "Y", "Al", "Sb", "Sb", "Al", "Sb", "Y", "Y", "Y", "Sb", "Y", "Y", "Y", "Y", "Y", "Y", "Y", "Y", "Y", "Y", "Y", "Y", "Y", "Y", "Y", "Y"], "cartesian_positions_angstrom": [[3.698, 6.392, -17.73], [-2.847, 6.403, -16.909], [-0.426, 9.63, -16.888], [1.839, 3.971, -16.587], [0.298, 1.762, -15.317], [-3.424, 11.196, -14.645], [1.6, 7.212, -14.737], [-1.276, 4.558, -14.497], [-1.903, 8.177, -14.581], [-4.412, 5.212, -14.384], [-5.309, 8.076, -14.259], [2.207, 4.591, -13.322], [-1.148, 2.516, -12.285], [-0.026, 9.178, -12.292], [-6.046, 5.85, -12.283], [-0.053, 6.03, -12.114], [-3.491, 9.813, -12.01], [-2.982, 6.708, -11.971], [-6.668, 8.756, -10.818], [2.552, 6.355, -10.64], [-2.058, 9.107, -9.88], [-2.206, 3.371, -9.864], [-4.502, 4.89, -9.839], [0.084, 4.706, -9.674], [-4.398, 10.421, -9.461], [-6.594, 7.853, -7.78], [-2.146, 1.611, -7.733], [-2.177, 7.696, -7.631], [-8.645, 6.204, -7.607], [0.028, 6.256, -7.546], [-4.467, 6.295, -7.531], [-2.185, 9.27, -5.463], [-6.555, 9.27, -5.463], [-2.185, 3.09, -5.463], [-4.37, 4.635, -5.463], [-4.37, 10.816, -5.463], [0.0, 4.635, -5.463], [-4.37, 6.18, -3.278], [-4.37, 12.361, -3.278], [0.0, 6.18, -3.278], [-2.185, 7.725, -3.278], [-6.555, 7.725, -3.278], [2.185, 7.725, -3.278], [-2.185, 9.27, -1.092], [-6.555, 9.27, -1.092], [-2.185, 3.09, -1.092], [-4.37, 4.635, -1.092], [-4.37, 10.816, -1.092], [0.0, 4.635, -1.092], [-4.37, 6.18, 1.092], [-8.74, 6.18, 1.092], [0.0, 6.18, 1.092], [-2.185, 7.725, 1.092], [-6.555, 7.725, 1.092], [2.185, 7.725, 1.092], [-2.185, 9.27, 3.278], [-6.555, 9.27, 3.278], [-2.185, 3.09, 3.278], [-4.37, 4.635, 3.278], [-4.37, 10.816, 3.278], [0.0, 4.635, 3.278], [-4.37, 6.18, 5.463], [-8.74, 6.18, 5.463], [0.0, 6.18, 5.463], [-2.185, 7.725, 5.463], [-6.555, 7.725, 5.463], [2.185, 7.725, 5.463], [-2.059, 3.191, 7.556], [-2.223, 9.277, 7.582], [2.067, 2.988, 7.639], [-4.486, 10.81, 7.643], [-4.374, 4.666, 7.727], [0.06, 4.831, 7.804], [-2.8, 7.77, 9.69], [-2.315, 1.947, 9.928], [-7.032, 7.936, 9.975], [-5.349, 5.804, 10.099], [-3.298, 10.421, 10.091], [2.318, 5.138, 10.214], [-2.02, 4.977, 10.326], [-0.523, 8.895, 11.387], [-4.867, 8.558, 12.078], [0.056, 5.876, 12.363], [-7.569, 5.81, 12.569], [-1.648, 1.642, 12.614], [-4.24, 5.54, 12.71], [0.954, 2.584, 13.557], [2.609, 5.25, 13.427], [-2.361, 8.986, 13.777], [-1.861, 4.237, 14.338], [0.376, 7.505, 14.925], [-4.459, 10.122, 15.554], [-6.071, 7.59, 16.378], [-0.625, 1.027, 15.746], [-5.349, 4.579, 15.829], [-2.96, 7.255, 16.251], [1.168, 4.291, 16.194], [-5.14, 9.218, 18.864], [-0.7, 5.97, 18.356], [-7.36, 5.768, 18.449], [-2.882, 3.107, 17.763], [0.2, 2.606, 19.198], [-4.104, 6.013, 19.299], [2.53, 6.181, 19.009], [-1.747, 9.018, 19.288], [-6.186, 7.382, 21.621], [-1.982, 4.421, 21.218], [-4.118, 10.884, 21.748], [0.568, 7.533, 21.46]]}, "structure_relaxed_in_r2scan": {"lattice_angstrom": [[4.37, 6.18, 0.0], [-8.74, 6.18, 0.0], [-2.432, -2.007, 39.28]], "species": ["Y", "Y", "Y", "Y", "Sb", "Y", "Y", "Y", "Sb", "Al", "Y", "Sb", "Sb", "Y", "Al", "Al", "Al", "Y", "Y", "Y", "Al", "Al", "Sb", "Sb", "Sb", "Sb", "Sb", "Sb", "Al", "Al", "Al", "Al", "Al", "Al", "Sb", "Sb", "Sb", "Al", "Al", "Al", "Sb", "Sb", "Sb", "Al", "Al", "Al", "Sb", "Sb", "Sb", "Al", "Al", "Al", "Sb", "Sb", "Sb", "Al", "Al", "Al", "Sb", "Sb", "Sb", "Al", "Al", "Al", "Sb", "Sb", "Sb", "Al", "Al", "Al", "Sb", "Sb", "Sb", "Sb", "Sb", "Sb", "Al", "Al", "Y", "Y", "Y", "Y", "Sb", "Y", "Al", "Sb", "Sb", "Al", "Sb", "Y", "Y", "Y", "Sb", "Y", "Y", "Y", "Y", "Y", "Y", "Y", "Y", "Y", "Y", "Y", "Y", "Y", "Y", "Y", "Y"], "cartesian_positions_angstrom": [[3.722, 6.362, -17.765], [-2.813, 6.366, -16.906], [-0.378, 9.634, -16.887], [1.856, 3.945, -16.593], [0.258, 1.755, -15.326], [-3.444, 11.218, -14.609], [1.568, 7.207, -14.717], [-1.265, 4.542, -14.44], [-1.977, 8.28, -14.624], [-4.429, 5.199, -14.392], [-5.302, 8.09, -14.276], [2.177, 4.614, -13.298], [-1.144, 2.455, -12.286], [-0.037, 9.174, -12.314], [-6.034, 5.803, -12.285], [-0.095, 6.118, -12.053], [-3.502, 9.826, -11.978], [-3.015, 6.748, -12.035], [-6.681, 8.761, -10.857], [2.538, 6.317, -10.64], [-2.045, 9.076, -9.886], [-2.208, 3.35, -9.903], [-4.495, 4.866, -9.848], [0.054, 4.708, -9.691], [-4.39, 10.412, -9.439], [-6.594, 7.845, -7.774], [-2.142, 1.623, -7.717], [-2.158, 7.694, -7.606], [-8.653, 6.2, -7.614], [0.054, 6.246, -7.566], [-4.452, 6.291, -7.558], [-2.185, 9.27, -5.463], [-6.555, 9.27, -5.463], [-2.185, 3.09, -5.463], [-4.37, 4.635, -5.463], [-4.37, 10.816, -5.463], [0.0, 4.635, -5.463], [-4.37, 6.18, -3.278], [-4.37, 12.361, -3.278], [0.0, 6.18, -3.278], [-2.185, 7.725, -3.278], [-6.555, 7.725, -3.278], [2.185, 7.725, -3.278], [-2.185, 9.27, -1.092], [-6.555, 9.27, -1.092], [-2.185, 3.09, -1.092], [-4.37, 4.635, -1.092], [-4.37, 10.816, -1.092], [0.0, 4.635, -1.092], [-4.37, 6.18, 1.092], [-8.74, 6.18, 1.092], [0.0, 6.18, 1.092], [-2.185, 7.725, 1.092], [-6.555, 7.725, 1.092], [2.185, 7.725, 1.092], [-2.185, 9.27, 3.278], [-6.555, 9.27, 3.278], [-2.185, 3.09, 3.278], [-4.37, 4.635, 3.278], [-4.37, 10.816, 3.278], [0.0, 4.635, 3.278], [-4.37, 6.18, 5.463], [-8.74, 6.18, 5.463], [0.0, 6.18, 5.463], [-2.185, 7.725, 5.463], [-6.555, 7.725, 5.463], [2.185, 7.725, 5.463], [-2.038, 3.176, 7.581], [-2.218, 9.288, 7.592], [2.08, 2.964, 7.672], [-4.479, 10.811, 7.645], [-4.353, 4.645, 7.683], [0.081, 4.811, 7.795], [-2.806, 7.796, 9.688], [-2.364, 1.984, 9.942], [-7.044, 7.842, 9.97], [-5.287, 5.764, 10.088], [-3.264, 10.438, 10.093], [2.368, 5.196, 10.217], [-2.041, 4.995, 10.333], [-0.541, 8.93, 11.427], [-4.892, 8.574, 12.054], [0.082, 5.872, 12.317], [-7.612, 5.8, 12.633], [-1.609, 1.626, 12.632], [-4.236, 5.574, 12.797], [0.894, 2.559, 13.564], [2.583, 5.217, 13.392], [-2.412, 8.968, 13.787], [-1.807, 4.254, 14.286], [0.387, 7.482, 14.899], [-4.495, 10.099, 15.582], [-6.057, 7.582, 16.486], [-0.612, 0.992, 15.804], [-5.394, 4.594, 15.778], [-2.971, 7.15, 16.191], [1.133, 4.267, 16.183], [-5.123, 9.236, 18.943], [-0.692, 5.975, 18.303], [-7.384, 5.721, 18.497], [-2.889, 3.144, 17.736], [0.215, 2.585, 19.112], [-4.157, 6.047, 19.216], [2.508, 6.199, 18.987], [-1.716, 9.026, 19.211], [-6.191, 7.345, 21.705], [-2.031, 4.484, 21.126], [-4.192, 10.921, 21.778], [0.537, 7.545, 21.427]]}}], "notes_on_the_results": {"notes": ["in cell 2 the two interfaces together are rich in the semiconductor's anions, as the search could choose among a face's endings and add atoms; a real contact with fewer to draw on could have another barrier", "in all of its cells the two crystals have mixed, so the interface isn't abrupt: the barrier there is that of the mixed layer found, and not of the contact's own crystal and face, and the interface energy includes the heat of that reaction, as far as this thin cell and short search let it go", "the search could add or remove atoms at the chemical potentials given, as if from a reservoir, and the interface energy includes what that gained; had the two crystals been their only source, with pure elements left over, the same cells would give −1.68 J/m², or less if those elements reacted in turn"]}, "run_times": ["structure search with the learned potential PET-MAD, 3 runs (109 to 162 atoms): 616 to 806 s each on 16 vCPUs (AMD EPYC).", "r²SCAN relaxation in our DFT code, 2 runs (109 to 162 atoms): 138 to 274 s each on 16 vCPUs (AMD EPYC).", "r²SCAN single point in our DFT code (162 atoms): 345 s on 60 vCPUs (Intel Xeon).", "r²SCAN single point in our DFT code (109 atoms): 121 s on 16 vCPUs (AMD EPYC)."]}